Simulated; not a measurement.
{"formula": "Ta4NbRu", "space_group": "P4/mmm", "property": "electric field gradients and quadrupole couplings", "method": {"name": "r²SCAN", "program": "dft", "known_error": "In our tests on 74 crystals, 83 quadrupole couplings of various elements lay typically 10% from the measured ones, and within 25% four times in five, though small ones can be far off."}, "notes": ["The gradients are for atoms at rest. Vzz is the tensor's principal value of largest size. A coupling is the size of eQVzz/h, for the isotope's tabulated quadrupole moment Q (Stone, IAEA, INDC(NDS)-0833, 2021). A site's number counts its element's sites in the structure's order.", "Spin–orbit coupling is left out, which can move the gradients at and beside Ta. In our tests it moved some heavy elements' by next to nothing, and Bi's in Bi₂Se₃ by over half."], "caution": "Some of these results are doubtful; see the notes after them.", "structure": {"cell": {"a": 3.22, "c": 9.928}, "sites": [["Ta", "2g", 0, 0, 0.3415], ["Ta", "2h", 0.5, 0.5, 0.1687], ["Nb", "1a", 0, 0, 0], ["Ru", "1d", 0.5, 0.5, 0.5]], "relaxed_in": "r²SCAN", "starting_structure": "a calculated one from the Alexandria database"}, "values": {"sites": {"Ta1": {"Vzz_1e21_V_per_m2": -1.05, "asymmetry": 0.0, "isotope": "181Ta", "quadrupole_coupling_size_MHz": 80.6, "highest_NQR_line_MHz": 17.3}, "Ta2": {"Vzz_1e21_V_per_m2": 11.4, "asymmetry": 0.0, "isotope": "181Ta", "quadrupole_coupling_size_MHz": 872, "highest_NQR_line_MHz": 187}, "Nb": {"Vzz_1e21_V_per_m2": 1.92, "asymmetry": 0.0, "Vzz_axis": "along c", "isotope": "93Nb", "quadrupole_coupling_size_MHz": 14.8, "highest_NQR_line_MHz": 2.47}, "Ru": {"Vzz_1e21_V_per_m2": -7.72, "asymmetry": 0.0, "isotope": "101Ru", "quadrupole_coupling_size_MHz": 85.8, "highest_NQR_line_MHz": 25.7}}}, "ground_state": {"method": "r²SCAN", "program": "dft", "energy_above_hull_meV_per_atom": 26, "magnetic_order": "none"}, "notes_on_the_results": {"notes": ["By Löwdin's projections, Nb's d orbitals hold 4.49 electrons, and dxy + dx²−y² − (dxz + dyz)/2 − dz² is +0.07, with z along the axis of Vzz. These counts move charge from anions to cations, so they compare only between sites with like neighbours, and to about 0.03 electron. A positive imbalance makes Vzz more positive, but uneven p orbitals, which aren't counted, often outweigh it.", "At Ta1, Ta2 and Ru, a coarser mesh of k-points may change the gradient by up to a quarter, or by 0.04 × 10²¹ V/m² where it is small.", "The remaining notes are on the crystal's structure and ground state.", "The crystal lies 26 meV per atom above another structure of this formula, one built by analogy with a form of Ta₄NbRh, in space group Cmmm."]}, "run_times": {"this_property": ["r²SCAN single point with electric field gradients (6 atoms, 3,888 k-points): 7 s on 16 vCPUs (AMD EPYC).", "r²SCAN single point with electric field gradients (6 atoms, 1,800 k-points): 15 s on 4 vCPUs (Intel Xeon).", "r²SCAN single point (6 atoms, 864 k-points): 13 s on 4 vCPUs (Intel Xeon).", "Together these used 3.7 vCPU-minutes."]}}